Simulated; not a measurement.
{"formula": "NiO", "space_group": "Fm-3m", "property": "relaxed structure and ground state", "method": {"name": "r²SCAN", "program": "ABINIT 10.8.3", "in_general": "The crystal is relaxed with density functional theory in ABINIT, a plane-wave PAW code, using r²SCAN, a meta-GGA functional, with spin. DFT starts from a learned potential's guess (PET-MAD or PET-OMat) where that lies near the starting structure, and from the starting structure too where the guess goes far. A few collinear magnetic orders are tried wherever a moment survives, and the relaxation keeps the starting symmetry unless such an order lowers it. All this is at 0 K, for perfectly ordered crystals, without zero-point energy, spin–orbit coupling, a Hubbard U or long-range dispersion forces. ABINIT's PAW files are the JTH set, which was made with PBE.", "caveats": ["With this program's PAW files, the formation energies of some oxides, nitrides and fluorides lay 0.04 to 0.07 eV per atom from another program's in tests."]}, "values": {"volume_Å3_per_atom": 9.03, "density_g_per_cm3": 6.87, "formation_energy_eV_per_atom": -1.187, "band_gap_eV": 2.43, "least_direct_gap_eV": 2.68, "magnetic_order": "antiferromagnetic", "net_spin_moment_μB_per_formula_unit": 0.0, "largest_atomic_spin_moment_μB": 1.58}, "structure": {"cell": {"a": 4.164}, "sites": [["Ni", "4a", 0, 0, 0], ["O", "4b", 0.5, 0.5, 0.5]], "relaxed_in": "r²SCAN", "starting_structure": "a measured one from the Crystallography Open Database", "before_relaxation": {"space_group": "Fm-3m", "cell": {"a": 4.177}, "sites": [["Ni", "4a", 0, 0, 0], ["O", "4b", 0.5, 0.5, 0.5]]}}, "measured": ["Measured at an unlisted temperature: a = 4.177 Å (Malingowski et al., Inorganic Chemistry, 2012; COD 4329325). The relaxed volume is 0.9% smaller."], "notes_on_the_results": {"notes": ["Relaxed NiO: space group Fm-3m, 2 atoms in the primitive cell, 9.03 Å³ per atom, 6.87 g/cm³", "Neighbours: Ni has 6 O at 2.08 Å [NiO₆ octahedron]. O has 6 Ni at 2.08 Å. The shortest Ni–Ni distance is 2.94 Å.", "Formation energy: −1.187 eV per atom, from ferromagnetic fcc Ni (space group Fm-3m) and O₂ molecules.", "Magnetism: antiferromagnetic, with no net moment. Spins are opposed in half of the Ni–Ni pairs at 2.94 Å and in all at 4.16 Å. The spins form alternating (111) layers, 2.4 Å apart. The pairs that O bridges at over 140° are Ni–O–Ni at 4.16 Å (180°), all opposed. The moments within atomic spheres, whose radii are about 0.4 of each atom's shortest bond and so grow with it, are Ni ±1.58 μB.", "This is the lowest state found from seven collinear starts. On the structure relaxed from parallel spins, rougher runs with fewer k-points give the states these energies in meV per Ni, by the share of Ni–Ni pairs that are opposed: this order (half at 2.97 Å and all at 4.19 Å), −160; 1/4 at 2.97 Å and half at 4.19 Å, −88; 1/3 at 2.97 Å and 1/3 at 4.19 Å, −54; 2/3 at 2.97 Å and 1/3 at 4.19 Å, −42; parallel, 0. With each relaxed and with the full k-points, this state lies 165 meV per Ni below parallel spins. The list leaves out further states, from +26 up.", "This order strains the crystal by up to 0.3%, which is averaged out in the structure above.", "Band gap (r²SCAN): 2.43 eV, indirect. The least direct gap is 2.68 eV. That is in the zone of the magnetic cell, which is twice as large as the crystal's primitive cell and folds its bands."]}, "run_times": {"this_calculation": ["ABINIT, r²SCAN single point, 12 runs: from 20 s (2 atoms, 432 k-points, light settings) to 3.8 min (4 atoms, 500 k-points, spin-polarised) on 16 vCPUs, summing to 19 min.", "The learned potential PET-OMat, finite-difference Hessian to precondition DFT's relaxation, 2 runs: 7 s (2 atoms) and 9 s (4 atoms) on 4 vCPUs.", "ABINIT, r²SCAN relaxation, 2 runs (spin-polarised, 2 steps): 2.0 min (2 atoms, 8×8×8 k-mesh) and 3.6 min (4 atoms, 108 k-points) on 16 vCPUs (Intel Xeon).", "ABINIT, r²SCAN single point with band energies (4 atoms, 500 k-points, bands at 190 k-points, spin-polarised): 4.2 min on 16 vCPUs (AMD EPYC).", "Together these used 7.7 vCPU-hours."]}}